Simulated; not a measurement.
{"formula": "LiMnVF6", "space_group": "P321", "property": "electric field gradients and quadrupole couplings", "method": {"name": "r²SCAN+U (U = 1.7 eV on Mn and 1 eV on V)", "program": "dft", "known_error": "In our tests on 74 crystals, none a known magnet or with a U, 83 quadrupole couplings lay typically 10% from the measured ones, but small ones can be far off, and in four salts with nearly degenerate d orbitals Fe's Mössbauer splittings were mostly 1.6 to 3 times too large."}, "notes": ["The gradients are for atoms at rest. Vzz is the tensor's principal value of largest size. A coupling is the size of eQVzz/h, for the isotope's tabulated quadrupole moment Q (Stone, IAEA, INDC(NDS)-0833, 2021). A site's number counts its element's sites in the structure's order.", "The gradients are those of the magnetic state, whose order, uneven filling of the orbitals or slight distortion can give a site a gradient or an asymmetry that the structure's symmetry forbids. Where it makes a site's atoms differ, the largest is given. An NQR line leaves out the hyperfine field of that order, which would split it.", "The remaining notes are on the crystal's structure and ground state.", "In our tests on five chlorides and bromides, the gap in r²SCAN with a U was up to 1.5 eV too narrow. We have tested no fluoride, whose gap may be several eV too narrow.", "r²SCAN+U can choose the wrong magnetic order, or give one to a crystal that really has none."], "caution": "The crystal's structure or ground state is in some doubt; see the notes after the results.", "structure": {"cell": {"a": 8.702, "c": 4.65}, "sites": [["Li", "1a", 0, 0, 0], ["Li", "2d", "1/3", "2/3", 0.5066], ["Mn", "3e", 0.6457, 0, 0], ["V", "3f", 0.314, 0, 0.5], ["F", "6g", 0.1094, 0.5314, 0.2735], ["F", "6g", 0.107, 0.2206, 0.2421], ["F", "6g", 0.2184, 0.7787, 0.7255]], "relaxed_in": "r²SCAN+U (U = 1.7 eV on Mn and 1 eV on V)", "starting_structure": "a measured one from the Crystallography Open Database"}, "values": {"sites": {"Li1": {"Vzz_1e21_V_per_m2": -0.045, "asymmetry": 0.0, "isotope": "7Li", "quadrupole_coupling_size_MHz": 0.043, "highest_NQR_line_MHz": 0.022}, "Li2": {"Vzz_1e21_V_per_m2": -0.013, "asymmetry": 0.0, "isotope": "7Li", "quadrupole_coupling_size_MHz": 0.013, "highest_NQR_line_MHz": 0.006}, "Mn": {"Vzz_1e21_V_per_m2": -1.87, "asymmetry": 0.6, "isotope": "55Mn", "quadrupole_coupling_size_MHz": 14.9, "highest_NQR_line_MHz": 4.21}, "V": {"Vzz_1e21_V_per_m2": -8.8, "asymmetry": 0.49, "Vzz_axis": "at 71° to its shortest bond (to F)", "isotope": "51V", "quadrupole_coupling_size_MHz": 11.1, "highest_NQR_line_MHz": 2.31}, "F1": {"Vzz_1e21_V_per_m2": 6.97, "asymmetry": 0.43}, "F2": {"Vzz_1e21_V_per_m2": 7.1, "asymmetry": 0.43}, "F3": {"Vzz_1e21_V_per_m2": 7.13, "asymmetry": 0.6}}}, "ground_state": {"method": "r²SCAN+U", "program": "dft", "energy_above_hull_meV_per_atom": 0, "magnetic_order": "ferrimagnetic", "kind_of_order_is_decided_in_this_method": false}, "notes_on_the_results": {"notes": ["By Löwdin's projections, V's d orbitals hold 3.06 electrons, and dxy + dx²−y² − (dxz + dyz)/2 − dz² is −0.58, with z along the axis of Vzz. These counts move charge from anions to cations, so they compare only between sites with like neighbours, and to about 0.03 electron. A positive imbalance makes Vzz more positive, but uneven p orbitals, which aren't counted, often outweigh it.", "The remaining notes are on the crystal's structure and ground state.", "The magnetic order is undecided, since the lowest states are too close to rank with confidence.", "The electrons with a U may settle in several states, and this is the lowest that a search found in this cell."]}, "run_times": {"this_property": ["r²SCAN+U single point with electric field gradients (27 atoms, 180 k-points, spin-polarised): 84 s on 16 vCPUs (AMD EPYC).", "r²SCAN+U single point (27 atoms, 180 k-points, spin-polarised): 96 s on 16 vCPUs (AMD EPYC).", "Together these used 48 vCPU-minutes."]}}